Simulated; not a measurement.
{"formula": "ZnSnTeO6", "space_group": "P321", "property": "refractive index and optical absorption", "method": {"name": "r²SCAN by independent particles, moved to HSE06's gap, without excitons, local fields, phonons or spin–orbit coupling", "program": "dft", "known_error": "In our tests on 54 crystals with direct gaps over 1.2 eV, it missed the refractive index measured below the gap by 3% on average, while Abbe numbers were about a quarter too high, and absorption near the edge was often only half the measured."}, "notes": ["If p, d or f levels of Te form a band edge, spin–orbit coupling mixes them, which can brighten a weak or forbidden transition, though not one that parity forbids, and can shrink the spread between polarisations.", "The onsets share the error of HSE06's gap. In our tests on 31 oxides and halides of Zn, Cd, Ga, In, Ge, Sn or Sb, HSE06's gap was nearly always narrower than the measured one, by 0.55 eV on average.", "The remaining notes are on the crystal's structure and ground state.", "The gap of an oxide of Zn, Cd, In or tetravalent Sn in r²SCAN is often half the real one."], "values": {"refractive_index_at_long_wavelengths": 1.94, "electronic_permittivity": 3.76, "refractive_index_at_589_nm": 1.98, "refractive_index_at_589_nm_by_polarisation": {"across c": 1.99, "along c": 1.95}, "birefringence_at_long_wavelengths": 0.043, "birefringence_at_589_nm": 0.042, "abbe_number": 34, "onset_of_direct_absorption_at_1_per_μm_eV": 3.81, "onset_above_band_gap_eV": 0.39, "onset_of_direct_absorption_at_10_per_μm_eV": 4.96, "direct_absorption_at_589_nm_per_μm": 0, "efficiency_of_an_ideal_solar_cell_0.5_μm_thick_by_direct_absorption_percent": 0.3}, "structure": {"cell": {"a": 8.767, "c": 4.685}, "sites": [["Zn", "3e", 0.3701, 0, 0], ["Sn", "3f", 0.6986, 0, 0.5], ["Te", "1a", 0, 0, 0], ["Te", "2d", "1/3", "2/3", 0.4872], ["O", "6g", 0.0935, 0.2097, 0.2259], ["O", "6g", 0.1225, 0.5852, 0.2623], ["O", "6g", 0.2217, 0.4543, 0.7167]], "relaxed_in": "r²SCAN", "starting_structure": "a guess, made by putting other elements into another crystal's structure, and relaxing or resizing it with learned potentials"}, "ground_state": {"method": "r²SCAN", "program": "dft", "energy_above_hull_meV_per_atom": 0, "magnetic_order": "none"}, "notes_on_the_results": {"notes": ["Every transition is moved up by 1.14 eV, which makes the least direct gap 3.42 eV, as in HSE06. That is also its band gap.", "The transition across r²SCAN's least direct gap, at Γ, is forbidden or nearly so: its Kane energy 2|p|²/m is under 0.01 eV. The first transition at that point whose mean Kane energy is 1 eV or more lies 0.32 eV higher.", "Direct absorption that is under 1 per μm, but can still matter in a thick piece, begins at the least direct gap of 3.42 eV.", "Some polarisation reaches 1 per μm at 3.75 eV, and at 4.08 eV all of them do, a spread of 0.33 eV. By axis, it is first reached at 4.08 eV across c and 3.75 eV along c."]}, "run_times": {"this_property": ["HSE06 single point with band energies (27 atoms, 36 k-points, bands at 3 k-points): 58 s on 16 vCPUs (AMD EPYC).", "r²SCAN single point with independent-particle optics, 2 runs (27 atoms, 72 k-points): 37 s (1 k-point for the optics, 37 empty bands) and 48 min (72 empty bands) on 4 vCPUs (AMD EPYC).", "Together these used 3.5 vCPU-hours."]}}